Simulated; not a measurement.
{"formula": "PrNi2As2", "space_group": "P4/nmm", "property": "orbital make-up of the electronic states", "method": {"name": "r²SCAN, with Löwdin's projections of the states", "program": "our DFT code", "known_error": "In our tests on 61 crystals, our DFT code and VASP agreed within 0.05 eV on a centre and 1 point on a share nine times in ten, but another choice of orbitals often changes a share by 10 to 60% of itself, and typically moves a centre by 0.1 eV, or by 0.3 for an early metal's d and 0.7 for a metal's p."}, "notes": ["Our DFT code projects the states on free atoms' orbitals, made orthogonal by Löwdin's method, and our own script averages over energy, so counts and shares are approximate.", "A shell's centre is the mean energy of the middle 80% of its filled states, over all its element's atoms, and its marks are the means around their 10% and 90% points. Its count includes its share of the bonds, so a formally empty shell has one too.", "Energies are from the Fermi level, and states are counted down to −12 eV, or −17 for Pr 5d, As 4s and As 4p. A shell may have gaps between its marks, so its centre is a mean and needn't be a level. Weight in a distant band can pull a mark far out, and the centre too.", "Densities of states are of both spins, and are converged to about 5%, except beside narrow peaks and in dips. Those at the Fermi level are averaged over about 0.1 eV, so beside a steep edge they take in its tail.", "The rest of the states lies in shells that aren't named, such as most elements' outer s, or in no orbital, as between the atoms. Most metals' empty p shells aren't projected on, so their neighbours' counts and shares take in part of that weight.", "The d shell of Pr is wide enough to take in part of the neighbours' states, so its weight in the filled states and at the Fermi level can be too high.", "The remaining notes are on the crystal's structure and ground state.", "Pr is calculated as trivalent, with its 4f electrons held in the core, so their moment and levels are left out. Its PAW file is pslibrary's, regenerated with an added f projector that was set by agreement with VASP."], "caution": "The crystal's structure or ground state is in some doubt; see the notes after the results.", "values": {"filled_shells": {"Pr 5d": {"electrons_per_atom": 2.4, "centre_eV": null, "lower_mark_eV": null, "upper_mark_eV": -0.5}, "Ni 3d": {"electrons_per_atom": 8.9, "centre_eV": -2.11, "lower_mark_eV": -4.0, "upper_mark_eV": -0.8}, "As 4s": {"electrons_per_atom": 1.6, "centre_eV": -11.84, "lower_mark_eV": -13.2, "upper_mark_eV": -6.9}, "As 4p": {"electrons_per_atom": 3.7, "centre_eV": -4.25, "lower_mark_eV": -6.3, "upper_mark_eV": -1.3}}, "states_at_the_fermi_level_per_eV_per_atom": 0.35, "mean_states_per_eV_per_atom_in_ranges_from_the_fermi_level": {"−1.5 to 0 eV": 0.77, "−0.3 to 0 eV": 0.44, "0 to 0.3 eV": 0.34, "0 to 1.5 eV": 0.3}, "shares_at_the_fermi_level_percent": {"Ni 3d": 51, "As 4p": 25, "Pr 5d": 17, "As 4s": 2, "the rest": 5}, "states_at_the_fermi_level_per_eV_per_atom_of_its_element": {"Pr 5d": 0.29, "Ni 3d": 0.45, "As 4s": 0.021, "As 4p": 0.21}}, "structure": {"origin_choice": 2, "cell": {"a": 4.216, "c": 9.408}, "sites": [["Pr", "2c", 0.25, 0.25, 0.2474], ["Ni", "2a", 0.75, 0.25, 0], ["Ni", "2c", 0.25, 0.25, 0.6162], ["As", "2b", 0.75, 0.25, 0.5], ["As", "2c", 0.25, 0.25, 0.8721]], "relaxed_in": "r²SCAN", "starting_structure": "a calculated one from the Materials Project"}, "ground_state": {"method": "r²SCAN", "program": "our DFT code", "energy_above_hull_meV_per_atom": 0, "magnetic_order_without_4f_moments": "none"}, "notes_on_the_results": {"notes": ["Part of Pr 5d lies far down, among the s bands, which pull its lower mark down to −9.4 eV, and can pull its centre too, which comes out at −3.11 eV, so neither is given as a value.", "Within 1.5 eV of the Fermi level the density of states, per eV and atom and averaged over about 0.1 eV, is highest (1.84) at the lower end of that range. Within 1.5 eV of the Fermi level it is lowest (0.20) at +1.20 eV.", "The remaining notes are on the crystal's structure and ground state.", "Learned potentials relaxed some other structures of this formula and put them higher, and DFT didn't calculate them, so one may still be lower."]}, "run_times": {"this_property": ["Our DFT code, r²SCAN single point with density of states (10 atoms, 324 k-points, 1,792-point k-mesh for the density of states): 21 s on 16 vCPUs (AMD EPYC)."]}}